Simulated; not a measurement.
{"formula": "FeInO3", "space_group": "P6_3/mmc", "property": "electronic permittivity and Born charges", "method": {"name": "HSE06 perturbation theory, with the ions held, on the structure from r²SCAN+U (U = 2.5 eV on Fe), in its magnetic order and averaged over that order's domains", "program": "dft", "known_error": "In our tests of HSE06 on 15 magnetic insulators, beside four in which it gave no value or didn't finish, the electronic permittivity was typically 6% from the measured one, and no crystal's mean error was much over 10%, except in two compounds of Eu, whose values were 20 and 51% too high."}, "notes": ["The indices and the reflectance, at normal incidence, hold well below the gap and above the vibrations, and the polarisability is by Clausius and Mossotti's relation. A single permittivity is a mean over directions, and the single index and the reflectance follow from the mean electronic permittivity. The principal indices are listed lowest first, and the birefringence is their spread.", "Tensors have x along a and y in the plane of a and b, and a Born tensor is that of the atom at its site's listed position, with a row for each direction of the field. An element's sites are numbered in the structure's order.", "The structure's stability wasn't tested in HSE06.", "The remaining notes are on the crystal's structure and ground state.", "In our tests on oxides, the gap in r²SCAN with a U missed measured ones by 0.5 eV on average, and was about as often too wide as too narrow.", "r²SCAN+U can choose the wrong magnetic order, or give one to a crystal that really has none."], "caution": "Some of these results are doubtful; see the notes after them.", "structure": {"cell": {"a": 3.342, "c": 12.221}, "sites": [["Fe", "2c", "1/3", "2/3", 0.25], ["In", "2a", 0, 0, 0], ["O", "2b", 0, 0, 0.25], ["O", "4f", "1/3", "2/3", 0.0856]], "relaxed_in": "r²SCAN+U (U = 2.5 eV on Fe)", "starting_structure": "a measured one from the Crystallography Open Database"}, "values": {"electronic_permittivity": 4.74, "refractive_index": 2.18, "principal_refractive_indices": [2.175, 2.175, 2.183], "birefringence": 0.008, "reflectance_below_the_gap": 0.137, "electronic_polarisability_Å3_per_formula_unit": 7.83, "electronic_permittivity_tensor": [[4.73, 0, 0], [0, 4.73, 0], [0, 0, 4.77]], "born_charges_e": [{"site": "Fe", "mean": 3.6, "tensor": [[3.29, 0, 0], [0, 3.29, 0], [0, 0, 4.21]]}, {"site": "In", "mean": 3.42, "tensor": [[3.51, 0, 0], [0, 3.51, 0], [0, 0, 3.24]]}, {"site": "O1", "mean": -2.31, "tensor": [[-2.71, 0, 0], [0, -2.71, 0], [0, 0, -1.5]]}, {"site": "O2", "mean": -2.35, "tensor": [[-2.04, 0, 0], [0, -2.04, 0], [0, 0, -2.98]]}]}, "ground_state": {"method": "r²SCAN+U", "program": "dft", "energy_above_hull_meV_per_atom": 11, "magnetic_order": "antiferromagnetic"}, "notes_on_the_results": {"notes": ["The field's k-mesh was a little too coarse. So HSE06's response is corrected by half of the change that PBEsol+U shows from that mesh to a converged one, since HSE06's electronic permittivity changed by about that share in our tests. Uncorrected, the mean electronic permittivity is 4.71.", "The remaining notes are on the crystal's structure and ground state.", "A non-collinear magnetic order, of which none was calculated, is likely to be lower.", "In its magnetic order, a distortion shifts atoms by up to 0.02 Å, which is averaged out in the structure that is given."]}, "run_times": {"this_property": ["HSE06 single point (40 atoms, 12 k-points, spin-polarised): 49 s on 16 vCPUs (AMD EPYC).", "HSE06 DFPT permittivity and Born charges with their ground state (40 atoms, 12 k-points, spin-polarised): 43 min on 32 vCPUs (AMD EPYC).", "PBEsol+U single point (40 atoms, 24 k-points, spin-polarised): 25 s on 4 vCPUs (AMD EPYC).", "PBEsol+U single point (40 atoms, 80 k-points, spin-polarised): 23 s on 16 vCPUs (AMD EPYC).", "PBEsol+U single point with band energies, 3 runs (40 atoms, 80 k-points, spin-polarised): from 19 s (bands at 6 k-points) to 51 s (bands at 59 k-points) on 16 vCPUs (AMD EPYC), summing to 97 s.", "PBEsol+U DFPT permittivity and Born charges with their ground state (40 atoms, 12 k-points, spin-polarised): 5.8 min on 16 vCPUs (AMD EPYC).", "PBEsol+U DFPT permittivity and Born charges with their ground state (40 atoms, 48 k-points, 192-point k-mesh for the field's response in a reduced basis, spin-polarised): 12 min on 32 vCPUs (AMD EPYC).", "Together these used 32 vCPU-hours."]}}